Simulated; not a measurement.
{"formula": "Ba2ScNpS6", "space_group": "P2_1/c", "property": "altermagnetism and spin splitting", "method": {"name": "r²SCAN+rVV10", "program": "dft", "known_error": "Its classing of a given order agreed with a second analysis for all 137 antiferromagnets in our tests, so it is as sure as the calculated order and structure."}, "notes": ["These values belong to the calculated collinear order, which may well not be the real one, and another order would have others.", "The values leave out spin–orbit coupling.", "The remaining notes are on the crystal's structure and ground state.", "A partly filled 5f shell has several states in r²SCAN, and a calculation can end in one that is up to 0.1 eV per atom above the lowest, with another gap and another ranking of the magnetic orders.", "The moments on neptunium are the spins alone, without the orbital moment, which opposes the spin and is usually as large or larger. The real moments on neptunium, and their order, may be quite different, or they may vanish.", "r²SCAN puts the filled 5f levels of neptunium too high and the empty ones too low, so the real gap may be much wider than r²SCAN's.", "With spin–orbit coupling a gap in r²SCAN+rVV10 is usually too narrow, so it needn't be nearer the real one than the gap without.", "r²SCAN+rVV10 can choose the wrong magnetic order, or give one to a crystal that really has none."], "caution": "The crystal's structure or ground state is in some doubt; see the notes after the results.", "structure": {"cell": {"a": 7.073, "b": 7.186, "c": 12.305, "beta": 124.97}, "sites": [["Ba", "4e", 0.238, 0.0479, 0.7492], ["Sc", "2a", 0, 0, 0], ["Np", "2d", 0.5, 0, 0.5], ["S", "4e", 0.1739, 0.212, 0.4652], ["S", "4e", 0.2534, 0.7092, 0.4645], ["S", "4e", 0.3162, 0.0066, 0.2479]], "relaxed_in": "r²SCAN+rVV10", "starting_structure": "a calculated one from the Alexandria database"}, "values": {"is_altermagnet": false, "largest_spin_moment_within_a_sphere_μB": 2.3, "best_other_order_less_best_altermagnet_meV_per_magnetic_atom": -4.6}, "ground_state": {"method": "r²SCAN+rVV10", "program": "dft", "energy_above_hull_meV_per_atom": 41, "magnetic_order": "antiferromagnetic"}, "notes_on_the_results": {"notes": ["In the calculated order, spins are parallel out to 7.07 Å, and opposed in half of the Np–Np pairs at 7.13 Å and in all at 7.19 Å. The real crystal's pattern can be another.", "It isn't an altermagnet, since a translation takes one spin's atoms to the other's, which makes the two spins' bands the same at every k-point. Of the orders that were searched, the best altermagnet lies 4.6 meV per Np higher. That compares the best order of each sort on the structure and k-points of the search's rougher runs, and so leaves out what each gains by relaxing.", "The remaining notes are on the crystal's structure and ground state.", "The ground state's band edges weren't searched for again with spin–orbit coupling, so its gap with that may be too wide."]}}